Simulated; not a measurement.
{"formula": "NaB3O5", "space_group": "P2_1/c", "property": "relaxed structure and ground state", "method": {"name": "PBEsol", "program": "VASP 6.6.1", "in_general": "The crystal is relaxed with density functional theory in VASP, a plane-wave PAW code, using PBEsol, a GGA functional, with spin. DFT starts from a learned potential's guess (PET-MAD or PET-OMat) where that lies near the starting structure, and from the starting structure too where the guess goes far. A few collinear magnetic orders are tried wherever a moment survives, and the relaxation keeps the starting symmetry unless such an order lowers it. All this is at 0 K, for perfectly ordered crystals, without zero-point energy, spin–orbit coupling, a Hubbard U or long-range dispersion forces. VASP gives the energies, forces and stresses, and our own optimiser moves the atoms and the cell, with the stress corrected for the finite cutoff."}, "values": {"volume_Å3_per_atom": 11.24, "density_g_per_cm3": 2.22, "formation_energy_eV_per_atom": -2.443, "band_gap_eV": 5.3, "least_direct_gap_eV": 5.3, "magnetic_order": "none"}, "structure": {"cell": {"a": 9.032, "b": 11.081, "c": 12.128, "beta": 90.57}, "sites": [["Na", "4e", 0.0614, 0.1658, 0.2139], ["Na", "4e", 0.3892, 0.0907, 0.0781], ["Na", "4e", 0.4045, 0.6315, 0.0626], ["B", "4e", 0.0132, 0.2207, 0.9184], ["B", "4e", 0.1459, 0.6039, 0.463], ["B", "4e", 0.2054, 0.6195, 0.663], ["B", "4e", 0.2488, 0.1583, 0.4625], ["B", "4e", 0.2756, 0.1159, 0.674], ["B", "4e", 0.2888, 0.5389, 0.8446], ["B", "4e", 0.3228, 0.5436, 0.3105], ["B", "4e", 0.3568, 0.1678, 0.8583], ["B", "4e", 0.3622, 0.7399, 0.7869], ["O", "4e", 0.0193, 0.6753, 0.4773], ["O", "4e", 0.0609, 0.6783, 0.6726], ["O", "4e", 0.1146, 0.1907, 0.4021], ["O", "4e", 0.1759, 0.5758, 0.3563], ["O", "4e", 0.2221, 0.5192, 0.7442], ["O", "4e", 0.2232, 0.1633, 0.5795], ["O", "4e", 0.2279, 0.5686, 0.5524], ["O", "4e", 0.3005, 0.5034, 0.1954], ["O", "4e", 0.3066, 0.0399, 0.4292], ["O", "4e", 0.3001, 0.202, 0.7567], ["O", "4e", 0.3186, 0.714, 0.682], ["O", "4e", 0.3515, 0.6525, 0.8687], ["O", "4e", 0.3691, 0.2504, 0.4419], ["O", "4e", 0.3957, 0.0502, 0.878], ["O", "4e", 0.4191, 0.6498, 0.3147]], "relaxed_in": "PBEsol", "starting_structure": "a measured one from the Crystallography Open Database", "before_relaxation": {"space_group": "P2_1/c", "cell": {"a": 8.99, "b": 11.033, "c": 12.107, "beta": 90.5}, "sites": [["Na", "4e", 0.0594, 0.161, 0.2141], ["Na", "4e", 0.3858, 0.0949, 0.0805], ["Na", "4e", 0.3992, 0.63, 0.0638], ["B", "4e", 0.0154, 0.2197, 0.9165], ["B", "4e", 0.1452, 0.6018, 0.4649], ["B", "4e", 0.2049, 0.6195, 0.6643], ["B", "4e", 0.2488, 0.1577, 0.4641], ["B", "4e", 0.2773, 0.1189, 0.6741], ["B", "4e", 0.286, 0.5403, 0.8471], ["B", "4e", 0.3214, 0.5399, 0.3115], ["B", "4e", 0.3603, 0.1726, 0.8572], ["B", "4e", 0.3601, 0.7412, 0.7882], ["O", "4e", 0.0177, 0.6729, 0.4795], ["O", "4e", 0.0598, 0.6797, 0.6742], ["O", "4e", 0.1157, 0.1913, 0.4008], ["O", "4e", 0.1735, 0.5718, 0.3593], ["O", "4e", 0.221, 0.5198, 0.7472], ["O", "4e", 0.2231, 0.1664, 0.5803], ["O", "4e", 0.2273, 0.5677, 0.5546], ["O", "4e", 0.2973, 0.5009, 0.1969], ["O", "4e", 0.3031, 0.0365, 0.4326], ["O", "4e", 0.3084, 0.2056, 0.7545], ["O", "4e", 0.3193, 0.7147, 0.6837], ["O", "4e", 0.3477, 0.6555, 0.8709], ["O", "4e", 0.3723, 0.2457, 0.4408], ["O", "4e", 0.3953, 0.0541, 0.8796], ["O", "4e", 0.4169, 0.6472, 0.3163]]}}, "measured": ["The calculation began from the structure of COD 2107353 (Krogh-Moe, Acta Crystallographica Section B, 1972)."], "notes_on_the_results": {"notes": ["Relaxed NaB₃O₅: space group P2_1/c, 108 atoms in the primitive cell, 11.24 Å³ per atom, 2.22 g/cm³", "Neighbours: Na1 has 7 O at 2.34 to 2.90 Å. Na2 has 6 O at 2.25 to 2.81 Å [1 more O at 3.11 Å]. Na3 has 6 O at 2.35 to 2.80 Å [1 more O at 3.07 Å]. B1, B2, B5, B6, B8 and B9 have 3 O at 1.34 to 1.41 Å. B3, B4 and B7 have 4 O at 1.44 to 1.51 Å. O1, O2, O3, O4, O7, O8, O11, O12 and O15 have 2 B at 1.36 to 1.49 Å (119 to 132° apart) and 1 Na at 2.25 to 2.50 Å. O5, O9 and O14 have 2 B at 1.36 to 1.49 Å (117 to 138° apart) and 2 Na at 2.47 to 2.81 Å. O6 and O10 have 2 B at 1.34 to 1.44 Å (120 to 140° apart) and 1 Na at 2.65 to 2.90 Å. O13 has 2 B at 1.36 and 1.51 Å (121° apart) and 2 Na at 2.42 and 2.43 Å. The shortest Na–B distance is 2.81 Å and Na–Na 3.42 Å.", "Formation energy: −2.443 eV per atom, from bcc Na (space group Im-3m), α-rhombohedral B (space group R-3m) and O₂ molecules.", "Magnetism: no moments survive from a start with parallel spins.", "Band gap (PBEsol): 5.30 eV, direct, at Γ."]}, "run_times": {"this_calculation": ["The learned potential PET-MAD, first guess at the structure, which DFT may not use (108 atoms): 37 s on 4 vCPUs (Intel Xeon).", "VASP, PBEsol single point, 2 runs (108 atoms): 11 min (4 k-points, spin-polarised, light settings) and 18 min (24 k-points) on 32 vCPUs (AMD EPYC).", "The learned potential PET-OMat, finite-difference Hessian to precondition DFT's relaxation (108 atoms): 42 s on 4 vCPUs (Intel Xeon).", "VASP, PBEsol relaxation (108 atoms, 4 k-points, 5 steps): 32 min on 32 vCPUs (AMD EPYC).", "VASP, PBEsol single point with band energies (108 atoms, 12 k-points, bands at 61 k-points): 2.4 h on 32 vCPUs (AMD EPYC).", "Together these used 110 vCPU-hours."]}}